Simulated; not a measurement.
{"formula": "NiCu", "space_group": "P-6m2", "property": "plasma frequency and Fermi velocity", "method": {"name": "r²SCAN", "program": "The DFT code and BoltzTraP2 26.3.1", "known_error": "In our tests on 28 metals, its plasma frequencies missed the measured ones by 13% in the median and were mostly too high, most of all in the magnets Fe and FeSn, at 1.7 and 2.6 times the measured."}, "notes": ["BoltzTraP2 interpolated the bands from 798 irreducible k-points. The sums over the Fermi surface are at 300 K, without spin–orbit coupling. The plasma frequency is Drude's, unscreened. All electrons are taken to have one mean free path λ, which isn't calculated. Correlations that make electrons heavier are left out.", "These are the figures of the magnetic order that is given, and can change much with that order."], "caution": "The crystal's structure or ground state is in some doubt; see the notes after the results.", "values": {"plasma_frequency_eV": 5.7, "rms_fermi_velocity_1e5_m_per_s": 4.86, "resistivity_times_mean_free_path_1e-16_ohm_m2": 7.58, "lowest_plasma_frequency_eV": 5.06, "highest_plasma_frequency_eV": 6.0, "resistivity_times_mean_free_path_along_best_axis_1e-16_ohm_m2": 6.66, "resistivity_times_mean_free_path_along_worst_axis_1e-16_ohm_m2": 10.5}, "structure": {"cell": {"a": 2.474, "c": 4.112}, "sites": [["Ni", "1a", 0, 0, 0], ["Cu", "1d", "1/3", "2/3", 0.5]], "relaxed_in": "r²SCAN", "starting_structure": "a calculated one from the Alexandria database"}, "ground_state": {"method": "r²SCAN", "program": "dft", "energy_above_hull_meV_per_atom": 56, "magnetic_order": "antiferromagnetic", "kind_of_order_is_decided_in_this_method": false}, "notes_on_the_results": {"notes": ["The plasma frequency is 6.00 eV in the ab plane and 5.06 along c, with a root mean square of 5.70.", "The resistivity times λ is 6.66 × 10⁻¹⁶ Ω m² in the ab plane and 10.5 along c, with a harmonic mean of 7.58.", "The remaining notes are on the crystal's structure and ground state.", "Another structure of this formula, one from the Materials Project in space group R-3m, lies 17 meV per atom below the crystal.", "The magnetic order is undecided, since the lowest states are too close to rank with confidence. DFT often gives a metal weak moments that the real one lacks, so this one's may not be real."]}, "run_times": {"this_property": ["r²SCAN single point with band energies (4 atoms, 5,832 k-points, bands at 160 k-points, spin-polarised): 41 s on 4 vCPUs (AMD EPYC).", "r²SCAN single point with band energies, 4 runs (4 atoms, 5,832 k-points, spin-polarised): from 14 s to 20 s (both of those: bands at 320 k-points) on 16 vCPUs (AMD EPYC), summing to 71 s.", "BoltzTraP2, band interpolation and Boltzmann transport, 3 runs (4 atoms): from 24 s (14 bands, 160 irreducible k-points) to 35 s (16 bands, 798 irreducible k-points) on 4 vCPUs (Intel Xeon), summing to 86 s.", "Together these used 27 vCPU-minutes."]}}